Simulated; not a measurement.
{"formula": "SnNbSe2", "space_group": "P-6m2", "property": "optical response and colour of a metal", "method": {"name": "r²SCAN", "program": "dft", "known_error": "In our tests on 21 metals, its reflectance near 633 nm missed the measured one by 4 percentage points in the median, but by 19 to 28 in copper, TiN and AuAl₂, and in an earlier test by 38 in VN."}, "notes": ["The spectrum is that of independent particles, without local fields or spin–orbit coupling. The free electrons' damping isn't calculated, but taken as 0.1 eV. The transitions between bands are smeared by 0.1 eV, and their lifetimes, which would smooth peaks and dips, are left out.", "A reflectance is a flat surface's at normal incidence, and the colour is that of its mirror reflection in daylight. They and ε are means over polarisations. The film is free-standing and has that mean ε, and the sunlight is AM1.5G. The sphere is far smaller than the wavelength, and a value for a range is a mean over photon energy. The dip is the lowest clear local minimum from 390 to 750 nm, and its place is only rough.", "The lowest plasmon is taken as the first energy at which ε₁ rises through zero with an ε₂ under 2, or under 5 if that zero is sharp. The strongest peak of energy loss can lie far higher. Over 8 eV ε₁ often grazes zero, so the plasmon can be many eV wide, and another zero could have counted. Its energy hasn't been tested against measurement."], "values": {"unscreened_plasma_energy_of_free_electrons_eV": 3.93, "least_unscreened_plasma_energy_over_polarisations_eV": 2.03, "polarisation_of_plasmon_and_onset": "across c", "lowest_plasmon_eV": 19.17, "interband_onset_eV": null, "reflectance_percent": {"450 nm": 43, "550 nm": 39, "633 nm": 46, "650 nm": 48}, "permittivity_at_633_nm": {"ε1": 1.1, "ε2": 11}, "dip_in_reflectance": {"wavelength_nm": 550, "reflectance_percent": 39}, "interband_ε2": {"0.5 eV": 25, "0.75 eV": 11, "1 eV": 13, "1.25 eV": 8.6, "1.5 eV": 12, "2 eV": 11, "3 eV": 11, "5 eV": 10}, "colour_CIELAB": {"L*": 70, "a*": 4, "b*": -2, "C*": 5}, "sunlight_absorbed_by_an_opaque_piece_percent": 51, "daylight_through_a_10_nm_film_percent": 40, "width_of_hyperbolic_range_eV": 0.25, "absorption_of_a_small_sphere_in_water_um2_per_um3": {"400 to 700 nm": 16, "700 to 1350 nm": 6.4}, "mean_interband_ε2_from_800_to_2500_nm": 12}, "structure": {"cell": {"a": 3.453, "c": 9.203}, "sites": [["Sn", "1a", 0, 0, 0], ["Nb", "1d", "1/3", "2/3", 0.5], ["Se", "2g", 0, 0, 0.3198]], "relaxed_in": "r²SCAN", "starting_structure": "a calculated one, made by putting other elements into a structure from the Materials Project or the Crystallography Open Database and relaxing it with the learned potential PET-OMat"}, "ground_state": {"method": "r²SCAN", "program": "dft", "energy_above_hull_meV_per_atom": 24, "magnetic_order": "none"}, "notes_on_the_results": {"notes": ["The free electrons' plasma energy is 3.93 eV (4.6 across c and 2.0 along c). The plasmon is given for light polarised across c, where the crystal conducts best. That polarisation's ε₁ first rises through zero at 1.39 eV, but with an ε₂ of 12 that is too damped to count as a plasmon. The lowest zero that is sharp, or has little loss, is the plasmon at 19.17 eV.", "Up to 8 eV, the mean ε₂ of the transitions between bands has local peaks of 19 at 1.7 eV, 13 at 2.8 eV and 15 at 4.3 eV. For light polarised across c, the ε₂ of the transitions between bands is already over 1 at 0.3 eV, the lowest energy that is looked at, so no onset is given. A clear window, in which it stays under 1 just above the plasmon, is looked for only where the plasmon lies under 5 eV.", "At 633 nm, by axis, ε is −2.4 + 12i across c and 8.1 + 11i along c. Depending on the polarisation, it reflects 50% across c and 37% along c, a contrast of 13 points.", "Between 0.5 and 5 eV, a small sphere of it in water absorbs with its most prominent peak at 3.42 eV, where its cross-section for each volume is 38 μm² per μm³ and ε is −0.78 + 5.8i for the polarisation that absorbs most. By 5 eV that cross-section has risen further, to 57. The sphere's plasmon needs ε₁ near −3.5 and a small ε₂.", "From 0.57 eV to 0.82 eV the crystal is hyperbolic: ε₁ is negative for one polarisation and positive for another, and in both larger in size than ε₂. The loss matters least at 0.74 eV, where ε is −32 + 19i across c and 11 + 6.6i along c. Its lower end is set by the positive ε₁, and just beyond it ε is 6.5 + 6.8i along c. Its upper end is set by the negative ε₁, and just beyond it ε is −22 + 22i across c."]}, "run_times": {"this_property": ["r²SCAN single point with independent-particle optics (4 atoms, 845 k-points, 63 bands, k·p interpolation between the k-points): 74 s on 4 vCPUs (Intel Xeon)."]}}